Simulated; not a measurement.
{"formula": "SrNiRhSn2", "space_group": "P4/nmm", "property": "vacancy", "of": {"defect": "Ni vacancy", "charge": 0}, "method": {"name": "r²SCAN supercell, relaxed in a fixed cell", "program": "dft", "known_error": "In 25 pure metals the vacancy's energy was 0.3 eV from the measured one on average and up to 1.1 eV off; no alloy or metallic compound was checked, and of magnetic compounds only two oxides, whose O vacancies were 0.3 and 0.9 eV too high."}, "notes": ["It is in a supercell of 50 atoms that repeats every 10.0 Å.", "In the compound the chemical potential of Ni is at most its element's, and wherever it is lower, the vacancy costs less by as much.", "The values leave out spin–orbit coupling."], "values": {"formation_energy_with_its_atom_put_in_its_element_eV": 0.58, "the_same_with_no_atom_moved_eV": 0.64, "element_as": "ferromagnetic fcc Ni (space group Fm-3m)", "change_of_net_moment_muB": 0.0}, "structure": {"origin_choice": 2, "cell": {"a": 4.472, "c": 10.631}, "sites": [["Sr", "2c", 0.25, 0.25, 0.2476], ["Ni", "2c", 0.25, 0.25, 0.6248], ["Rh", "2a", 0.75, 0.25, 0], ["Sn", "2b", 0.75, 0.25, 0.5], ["Sn", "2c", 0.25, 0.25, 0.8691]], "relaxed_in": "r²SCAN", "starting_structure": "a calculated one from the Open Quantum Materials Database"}, "ground_state": {"method": "r²SCAN", "program": "dft", "energy_above_hull_meV_per_atom": 0, "magnetic_order": "none"}, "notes_on_the_results": {"notes": ["Relaxing moves the nearest atoms: 5 Sn by between 0.01 Å inwards and 0.12 Å outwards.", "A learned potential (PET-OMat) gave DFT its first guess, and found no other low minimum by pushing the atoms around this vacancy."]}, "run_times": {"this_property": ["The learned potential PET-OMat, relaxations of a supercell with a vacancy (49 atoms, 1 defect position): 32 s on 16 vCPUs (AMD EPYC).", "r²SCAN relaxation in a fixed cell, 2 runs (18 k-points, 4 steps): 52 s (50 atoms) and 72 s (49 atoms) on 16 vCPUs.", "r²SCAN single point, 4 runs (49 atoms): from 42 s (18 k-points) to 5.5 min (144 k-points) on 16 vCPUs, summing to 11 min.", "r²SCAN single point, 2 runs (10 atoms): 23 s (90 k-points) and 2.0 min (720 k-points) on 4 vCPUs (Intel Xeon).", "Together these used 3.8 vCPU-hours.", "Its runs, timed or not, include those on the perfect crystal, but not any shared ones behind its element's energy."]}}